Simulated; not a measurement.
{"formula": "CaMgNp2O8", "space_group": "Cmmm", "property": "Bader charges", "method": {"name": "r²SCAN+U (U = 1 eV on Np), with Bader's analysis of the density", "program": "our DFT code", "known_error": "In our tests on over 100 crystals, our DFT code's and VASP's mean charges of an element differed by 0.01 e in the median, and by about 0.3 e at most, in perchlorates, where our DFT code's match a calculation with all the electrons."}, "notes": ["A Bader charge is not an oxidation state: in a salt it's usually smaller, and in an alloy it also counts how the atoms share the space.", "Our own script averages the atoms' charges, and gives any maximum of the density on a bond between two like atoms of a non-metal or metalloid to those atoms.", "The values leave out spin–orbit coupling.", "The remaining notes are on the crystal's structure and ground state.", "The ground state's moments on neptunium are the spins alone, without the orbital moments that spin–orbit coupling brings. The real moments on neptunium, and their order, may be quite different, or they may vanish.", "With spin–orbit coupling a gap in r²SCAN+U is usually too narrow, so it needn't be nearer the real one than the gap without.", "r²SCAN+U can choose the wrong magnetic order, or give one to a crystal that really has none."], "structure": {"cell": {"a": 6.631, "b": 6.987, "c": 6.951}, "sites": [["Ca", "2a", 0, 0, 0], ["Mg", "2d", 0, 0, 0.5], ["Np", "4l", 0, 0.5, 0.2551], ["O", "4i", 0, 0.3221, 0], ["O", "4j", 0, 0.3103, 0.5], ["O", "8o", 0.2109, 0, 0.2672]], "relaxed_in": "r²SCAN+U (U = 1 eV on Np)", "starting_structure": "a calculated one from the Alexandria database"}, "values": {"mean_charges_e": {"Ca": 1.62, "Mg": 1.78, "Np": 2.85, "O": -1.14}, "mean_basin_volumes_Å3": {"Ca": 11.4, "Mg": 5.0, "Np": 14.4, "O": 14.5}}, "ground_state": {"method": "r²SCAN+U", "program": "our DFT code", "energy_above_hull_meV_per_atom": 27, "magnetic_order": "antiferromagnetic"}, "run_times": {"this_property": ["Our DFT code, r²SCAN+U single point with Bader charges (24 atoms, 128 k-points, spin-polarised): 52 s on 16 vCPUs (Intel Xeon)."]}}